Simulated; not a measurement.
{"formula": "NiAlIO6", "space_group": "P4_2nm", "property": "relaxed structure and formation energy", "method": {"name": "r²SCAN", "program": "our DFT code", "known_error": "On oxides and halides in our tests, it missed measured formation enthalpies by 0.07 eV per atom and volumes by 1% on average. Its competing phases and elements may have used any of our builds. Put on one zero, their energies agreed within 0.13 meV per atom in nine of ten, but about one magnetic run in fifty ended in another state."}, "notes": ["A learned potential took the relaxation's first steps, and DFT finished it. No distortion of lower symmetry was looked for, except any that an order of spins or orbitals brings, so the crystal may be unstable against one.", "The values with spin–orbit coupling rest on a further run, with no atom moved and the spins started along c. All the others leave it out. In our tests on six compounds, our DFT code and VASP differed by 0.01 eV per atom on average in the coupling's effect on the formation energy.", "The hull is built from a list of measured and predicted phases of these elements, in the same method. Most of those were relaxed by a learned potential and then loosely by DFT, which in a few left the potential's cell as it was.", "In our tests the cohesive energies of 22 transition metals missed by 0.4 eV per atom on average, and a compound carries its elements' errors in proportion.", "A label such as O1 counts that element's sites, in the structure's order.", "Our list of phases has no other structure of this formula, so none was compared.", "Its gap is called direct or indirect in the zone of the magnetic cell, which is twice as large as the crystal's primitive cell and folds its bands.", "r²SCAN can choose the wrong magnetic order, or give one to a crystal that really has none."], "caution": "Some of these results are doubtful; see the notes after them.", "values": {"formation_energy_eV_per_atom": -1.349, "energy_above_hull_meV_per_atom": 0, "cohesive_energy_eV_per_atom": 4.3, "band_gap_eV": 1.38, "gap_is_direct": false, "least_direct_gap_eV": 1.46, "density_g_per_cm3": 5.67, "volume_Å3_per_atom": 10.04, "magnetic_order": "antiferromagnetic", "kind_of_order_is_decided_in_this_method": true, "net_moment_μB_per_formula_unit": 0.0, "formation_energy_with_spin_orbit_eV_per_atom": -1.338, "band_gap_with_spin_orbit_eV": 1.38, "dimensions_of_bonding": 3, "is_polar": true, "nearest_neighbours_Å": {"I–O": 1.88, "Al–O": 1.89, "Ni–O": 2.01}, "neighbours": {"Ni": "6 O (4 at 2.01 and 2 at 2.03 Å) [NiO₆ octahedron, angles 78 to 100°]", "Al": "6 O (2 at 1.89 and 4 at 1.92 Å) [AlO₆ octahedron, angles 77 to 98°]", "I": "6 O (2 at 1.88, 2 at 1.89 and 2 at 1.90 Å) [IO₆ octahedron, angles 78 to 98°]", "O1": "1 I at 1.89 Å, 1 Al at 1.92 Å and 1 Ni at 2.01 Å", "O2": "1 I at 1.88 Å, 1 Al at 1.92 Å and 1 Ni at 2.03 Å", "O3": "1 Al at 1.89 Å, 1 I at 1.90 Å and 1 Ni at 2.01 Å"}, "shortest_distances_of_other_pairs_Å": {"Ni–Al": 2.9}, "lowest_mixture_of_other_formulas": [{"formula": "Ni(IO3)2", "space_group": "P2_1", "share_of_atoms": 0.5, "formation_energy_eV_per_atom": -0.526, "structure_is_from": "the Materials Project"}, {"formula": "Al2O3", "space_group": "R-3c", "share_of_atoms": 0.278, "formation_energy_eV_per_atom": -3.308, "structure_is_from": "the Materials Project"}, {"formula": "Ni2O3", "space_group": "R-3c", "share_of_atoms": 0.139, "formation_energy_eV_per_atom": -1.069, "structure_is_by_analogy": true}, {"formula": "O2", "space_group": "C2/m", "share_of_atoms": 0.083, "formation_energy_eV_per_atom": -0.028, "structure_is_from": "the Materials Project"}], "energy_above_that_mixture_meV_per_atom": -16}, "structure": {"cell": {"a": 4.525, "c": 8.83}, "sites": [["Ni", "2a", 0, 0, 0], ["Al", "2a", 0, 0, 0.328], ["I", "2a", 0, 0, 0.6648], ["O", "4c", 0.1864, 0.1864, 0.4986], ["O", "4c", 0.1996, 0.1996, 0.8215], ["O", "4c", 0.2039, 0.2039, 0.1725]], "relaxed_in": "r²SCAN", "before_relaxation": {"source": "a calculated one from the Alexandria database", "space_group": "P4_2nm", "cell": {"a": 4.58, "c": 8.927}, "sites": [["Ni", "2a", 0, 0, 0], ["Al", "2a", 0, 0, 0.3283], ["I", "2a", 0, 0, 0.665], ["O", "4c", 0.1853, 0.1853, 0.4985], ["O", "4c", 0.1998, 0.1998, 0.8211], ["O", "4c", 0.2041, 0.2041, 0.1733]]}}, "notes_on_the_results": {"notes": ["Through its 6 O, Ni shares edges with 1 Al and 1 I, and corners with 4 Al and 4 I. Through its 6 O, Al shares edges with 1 Ni and 1 I, and corners with 4 Ni and 4 I. Through its 6 O, I shares edges with 1 Ni and 1 Al, and corners with 4 Ni and 4 Al.", "The formation energy is relative to ferromagnetic fcc Ni, fcc Al, solid I₂ and O₂ molecules.", "The relaxed crystal is itself among the listed phases, one from Alexandria.", "Without a U, the gap in r²SCAN of a compound with moments on an open d shell can be several times too narrow."]}, "run_times": {"relaxation_and_ground_state": ["The learned potential PET-OMat, first guess at the structure, which DFT may not use (18 atoms): 10 s on 4 vCPUs (Intel Xeon).", "Our DFT code, r²SCAN single point, 8 runs: from 14 s (18 atoms, 75 k-points, light settings) to 41 s (18 atoms, 192 k-points, spin-polarised) on 4 vCPUs (Intel Xeon), summing to 3.4 min.", "Our DFT code, r²SCAN single point, 5 runs (36 atoms, spin-polarised): from 7 s (32 k-points, light settings) to 28 s (96 k-points) on 16 vCPUs (AMD EPYC), summing to 69 s.", "Our DFT code, r²SCAN relaxation (18 atoms, 75 k-points, spin-polarised, 5 steps): 7 s on 16 vCPUs (AMD EPYC).", "Our DFT code, r²SCAN single point with band energies, 3 runs (36 atoms, spin-polarised): from 15 s (24 k-points, bands at 13 k-points) to 92 s (96 k-points, bands at 27 k-points) on 16 vCPUs, summing to 2.6 min.", "Our DFT code, r²SCAN+SOC single point with band energies (36 atoms, 24 k-points, bands at 13 k-points): 52 s on 16 vCPUs (AMD EPYC).", "Together these used 89 vCPU-minutes."]}}